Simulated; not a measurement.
{"formula": "Ac3Si2S8I", "space_group": "C2/c", "property": "point defect", "of": {"defect": "Ac vacancy", "site": ["Ac", "8f", 0.1953, 0.3831, 0.6782]}, "method": {"name": "HSE06 supercell at one k-point, with the atoms held where r²SCAN+rVV10 left them after a search in PBEsol, and corrected for its size", "program": "VASP 6.6.1, with our DFT code for the band gap and the permittivities, and pydefect 0.10.1 for the correction", "known_error": "This sort of defect wasn't checked systematically, but donors' levels deeper than 0.1 eV were 0.3 eV from measured ones on average, and anion vacancies' 0.5 eV; it binds localised holes less deeply than our study in r²SCAN, by up to 2 eV in the widest gaps."}, "notes": ["Charges from +3 to −3 were calculated, in a supercell of 84 atoms whose images lie 11.1 Å apart. There, at one mean-value k-point, away from Γ, VASP relaxed 76 defect structures with PBEsol, and then, with r²SCAN+rVV10, the best at each charge that the defect held. A relaxation stops, often at its first step in the second functional, once it is predicted to gain under 4 meV more in the first or 8 meV in the second, and that gain is counted. One that runs out of steps may have up to 50 meV left. The size correction (after Kumagai and Oba) uses a static permittivity of 10.8 to 12.1 by axis. Of two sites it is on the one that is lowest at a charge of −3, by 0.37 eV in PBEsol. Its other charges were started only there, and on another site its levels may differ.", "At a charge of −1 or above, the vacancy's holes can bond the anions around it in many ways. So further starting structures brought those anions together, or moved one towards the empty site. The most promising new structures, if any, were also relaxed in r²SCAN+rVV10, and count where it finds them clearly lower. A still lower one isn't ruled out.", "Only the nearest neighbours are listed, so longer bonds may be left out.", "The remaining notes are on the crystal's structure and ground state.", "The gap in r²SCAN+rVV10 is typically 20 to 30% too narrow, by our tests."], "caution": "Some of these results are doubtful; see the notes after them.", "values": {"host_band_gap_eV": 4.01, "stable_charges": null, "transition_levels": [{"charges": "+1/-1", "above_valence_band_eV": null, "below_conduction_band_eV": null}, {"charges": "-1/-3", "above_valence_band_eV": 1.55, "below_conduction_band_eV": 2.46}]}, "structure": {"cell": {"a": 16.533, "b": 8.113, "c": 11.149, "beta": 98.15}, "sites": [["Ac", "4e", 0, 0.0891, 0.25], ["Ac", "8f", 0.1953, 0.3831, 0.6782], ["Si", "8f", 0.1599, 0.0374, 0.0304], ["S", "8f", 0.0702, 0.1467, 0.5416], ["S", "8f", 0.1457, 0.2379, 0.1461], ["S", "8f", 0.1515, 0.1042, 0.8459], ["S", "8f", 0.2223, 0.4313, 0.4146], ["I", "4e", 0, 0.5155, 0.25]], "relaxed_in": "r²SCAN+rVV10", "starting_structure": "a guess, made by putting other elements into another crystal's structure, and relaxing or resizing it with learned potentials"}, "ground_state": {"method": "r²SCAN+rVV10", "program": "our DFT code", "energy_above_hull_meV_per_atom": 0, "magnetic_order": "none"}, "notes_on_the_results": {"notes": ["VASP then ran HSE06 on six of the defect's structures and on the perfect cell, with the atoms held. Those are the states that were stable in r²SCAN or might become so, and the hybrid hasn't tested any other charge. The valence-band top is the perfect cell's highest level, moved by r²SCAN's step from its k-point to the true top, and the gap of 4.0 eV is HSE06's by our DFT code. These values leave out spin–orbit coupling, which narrows the ground state's gap by 0.08 eV.", "The study in r²SCAN has these doubts. At a charge of +3, but for the move of the valence-band top to HSE06's, holes are bound hardly more deeply than in the perfect crystal, if at all, and may lie on the host. So that charge isn't counted. By this method a hole also traps itself in the perfect crystal, by 0.39 eV, so no more than the rest of its depth binds it to the defect. Whether a charge more positive than +1 is stable isn't known, since that turns on an energy that this method can't give. The hybrid ran only on its structures, so a level beside a charge of +3 isn't settled here either.", "As the Fermi level rises through the gap, the defect's charge seems to go from +1 to −1, then −3. (+1/−1) isn't settled: at a charge of 0, its hole might trap itself in so polar a crystal, and no distortion that would trap it was calculated. Whatever that state's energy, the charges +1 and −1 cross 1.06 eV above the valence-band top and 2.95 eV below the conduction-band bottom, so the acceptor level is at least that deep. The charge of +1 may not be stable at all, since the state at a charge of 0 may lie lower. (−1/−3) lies 1.55 eV above the valence-band top and 2.46 eV below the conduction-band bottom. It takes more than one electron at once (negative U), and there the charge −2 lies 0.21 eV higher.", "Counting from the valence-band top, the study from r²SCAN+rVV10's energies, in the same gap, has (+3/+1) unsettled at 0.06 eV; (+1/−1) unsettled at 0.99 eV; (−1/−2) unsettled at 1.28 eV; (−2/−3) at 1.67 eV. That study's energy at a charge of −2 isn't plain r²SCAN's, whose self-interaction tends to spread a carrier. The trapped hole's energy is taken from its orbital, as calculated in the same structure without that carrier. Not all of that study's levels are settled.", "At a charge of −3, its 8 nearest S (at first 3.01 to 3.20 Å away) move by up to 0.4 Å outwards and 0.1 Å inwards, and its nearest I (at first 3.53 Å away) moves about 0.1 Å outwards. At a charge of −1, its 8 nearest S (at first 3.01 to 3.20 Å away) move by up to 0.5 Å outwards and 0.2 Å inwards, and its nearest I (at first 3.53 Å away) moves about 0.1 Å outwards, and two S have formed a bond of 2.12 Å. At a charge of +1, one S atom nearby moves 1.2 Å towards the site, and then has 1 S at 2.11 Å and 1 Si at 2.30 Å, while one other S atom moves 0.7 Å towards the site, and 4 atoms have between them formed 2 S–S bonds of 2.11 Å.", "With self-interaction taken out, the study in r²SCAN traps a hole 1.67 eV from the valence-band top, at a charge of −2. Methods can differ by half an eV or more on such a carrier, even on one structure.", "In r²SCAN another spin lay about as low at a charge of +3. The hybrid wasn't run with that spin, so such a charge may be more stable than it seems here.", "HSE06 often makes so wide a gap too narrow, by a few tenths of an eV or, in the widest, by over 2 eV, so levels may lie further from one edge or both than is given, and one just inside the true gap may be missed."]}, "run_times": {"this_property": ["Our DFT code, r²SCAN single point (28 atoms, 18 k-points): 1.7 min on 4 vCPUs (Intel Xeon).", "Our DFT code, r²SCAN single point (28 atoms, 64 k-points): 20 s on 16 vCPUs (AMD EPYC).", "Our DFT code, r²SCAN single point with band energies, 4 runs (28 atoms): from 19 s (18 k-points, bands at 24 k-points) to 1.9 min (18 k-points, bands at 50 k-points) on 16 vCPUs, summing to 3.4 min.", "Our DFT code, HSE06 single point with band energies (28 atoms, 9 k-points, bands at 1 k-point): 5.7 min on 32 vCPUs (Intel Xeon).", "Our DFT code, r²SCAN DFPT Γ-point phonons, permittivity and Born charges with their ground state (28 atoms, 18 k-points, 144-point k-mesh for the field's response in a reduced basis): 85 min on 16 vCPUs (Intel Xeon).", "pydefect, finite-size charge corrections, 98 runs: 2 to 9 s each on 4 vCPUs, summing to 4.3 min.", "Its runs, timed or not, include those on the perfect crystal, and the semilocal search for the defect's structures."]}}